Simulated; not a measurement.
{"formula": "Ca2GeSiN4", "space_group": "I-4", "property": "spin–orbit splittings at the band edges", "method": {"name": "r²SCAN with spin–orbit coupling", "program": "dft", "known_error": "In our tests on 11 semiconductors with no atom heavier than tellurium, r²SCAN's split-off energies were typically 5% under the measured ones (in Carrier and Wei, arXiv:cond-mat/0403409), while its gaps are usually too narrow, and its spin splittings have had only one test against measurement (Sakano et al., arXiv:1205.3005)."}, "notes": ["The bands, and so the gap, were made self-consistent with spin–orbit coupling, with no atom moved.", "The remaining notes are on the crystal's structure and ground state.", "The gap in r²SCAN is typically 20 to 30% too narrow, by our tests."], "caution": "The crystal's structure or ground state is in some doubt; see the notes after the results.", "values": {"r²SCAN_gap_without_the_coupling_eV": 4.31, "r²SCAN_gap_with_the_coupling_eV": 4.31, "valence_top_at": "Γ", "conduction_bottom_at": "Γ", "valence_spin_splitting_meV": 0, "valence_spin_splitting_coefficient_α_eV_Å": "under 0.05", "conduction_spin_splitting_meV": 0, "conduction_spin_splitting_coefficient_α_eV_Å": "under 0.05"}, "structure": {"cell": {"a": 5.327, "c": 7.068}, "sites": [["Ca", "2a", 0, 0, 0], ["Ca", "2c", 0, 0.5, 0.25], ["Ge", "2b", 0, 0, 0.5], ["Si", "2d", 0, 0.5, 0.75], ["N", "8g", 0.1591, 0.2599, 0.6295]], "relaxed_in": "r²SCAN", "starting_structure": "a calculated one from the Open Quantum Materials Database"}, "ground_state": {"method": "r²SCAN", "program": "dft", "energy_above_hull_meV_per_atom": 16, "magnetic_order": "none"}, "notes_on_the_results": {"notes": ["Without the coupling, neither edge is a threefold level that lies clear of the other bands, so no split-off energy is given.", "Spins at the valence edge: the band's two branches lie within 1 meV of each other. Near Γ they have no splitting that is linear in k, or one with a coefficient under 0.05 eV Å. The fit gives about 0.013, which is too small to be resolved here.", "Spins at the conduction edge: the band's two branches lie within 1 meV of each other. Near Γ they have no splitting that is linear in k, or one with a coefficient under 0.05 eV Å.", "The remaining notes are on the crystal's structure and ground state.", "The crystal lies 16 meV per atom above another structure of this formula, one from our own calculations in space group Pc."]}, "run_times": {"this_property": ["r²SCAN+SOC single point with band energies (8 atoms, 108 k-points, with a search for the band edges over many further k-points): 18 s on 16 vCPUs (AMD EPYC)."]}}